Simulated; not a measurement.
{"formula": "Cu15Ga", "space_group": "P4/mmm", "property": "relaxed structure and formation energy", "method": {"name": "r²SCAN", "program": "dft", "known_error": "On alloys and other crystals with few anions or none in our tests, it missed measured formation enthalpies by 0.05 eV per atom and volumes by 1.5% on average. Its competing phases and elements may have used any of our builds. Put on one zero, their energies agreed within 0.13 meV per atom in nine of ten, but about one magnetic run in fifty ended in another state."}, "notes": ["A learned potential took the relaxation's first steps, and DFT finished it. No distortion of lower symmetry was looked for, except any that an order of spins or orbitals brings, so the crystal may be unstable against one.", "The hull is built from a list of measured and predicted phases of these elements, in the same method. Most of those were relaxed by a learned potential and then loosely by DFT, which in a few left the potential's cell as it was.", "In our tests the cohesive energies of 22 transition metals missed by 0.4 eV per atom on average, and a compound carries its elements' errors in proportion.", "The states at the Fermi level are averaged over about 0.1 eV.", "A label such as Cu1 counts that element's sites, in the structure's order.", "The formation energy is relative to fcc Cu and α-Ga.", "Our list of phases has no other structure of this formula, so none was compared."], "values": {"formation_energy_eV_per_atom": -0.023, "energy_above_hull_meV_per_atom": 5, "cohesive_energy_eV_per_atom": 3.85, "band_gap_eV": 0.0, "states_at_fermi_level_per_eV_per_atom": 0.31, "unenhanced_sommerfeld_coefficient_mJ_per_K2_per_mol_of_atoms": 0.74, "density_g_per_cm3": 9.14, "volume_Å3_per_atom": 11.62, "magnetic_order": "none", "dimensions_of_bonding": 3, "is_polar": false, "nearest_neighbours_Å": {"Cu–Cu": 2.52, "Cu–Ga": 2.55}, "neighbours": {"Cu1, Cu3, Cu4, Cu5 and Cu6": "12 Cu at 2.52 to 2.55 Å [cuboctahedron]", "Cu2": "4 Ga at 2.55 Å and 8 Cu at 2.58 Å [cuboctahedron]", "Cu7": "10 Cu at 2.53 to 2.58 Å and 2 Ga at 2.58 Å [cuboctahedron]", "Ga": "12 Cu (4 at 2.55 and 8 at 2.58 Å) [cuboctahedron]"}, "shortest_distances_of_other_pairs_Å": {"Ga–Ga": 3.6}, "lowest_mixture_of_other_formulas": [{"formula": "Cu", "share_of_atoms": 0.625}, {"formula": "Cu5Ga", "space_group": "P-62m", "share_of_atoms": 0.375, "formation_energy_eV_per_atom": -0.075, "structure_is_by_analogy": true}], "energy_above_that_mixture_meV_per_atom": 5}, "structure": {"cell": {"a": 3.6, "c": 14.342}, "sites": [["Cu", "1a", 0, 0, 0], ["Cu", "1b", 0, 0, 0.5], ["Cu", "1c", 0.5, 0.5, 0], ["Cu", "2g", 0, 0, 0.2474], ["Cu", "2h", 0.5, 0.5, 0.2463], ["Cu", "4i", 0, 0.5, 0.1235], ["Cu", "4i", 0, 0.5, 0.3713], ["Ga", "1d", 0.5, 0.5, 0.5]], "relaxed_in": "r²SCAN", "before_relaxation": {"source": "a guess, made by putting other elements into another crystal's structure, and relaxing or resizing it with learned potentials", "space_group": "P4/mmm", "cell": {"a": 3.615, "c": 14.267}, "sites": [["Cu", "1a", 0, 0, 0], ["Cu", "1b", 0, 0, 0.5], ["Cu", "1c", 0.5, 0.5, 0], ["Cu", "2g", 0, 0, 0.2477], ["Cu", "2h", 0.5, 0.5, 0.2468], ["Cu", "4i", 0, 0.5, 0.1238], ["Cu", "4i", 0, 0.5, 0.3722], ["Ga", "1d", 0.5, 0.5, 0.5]]}}, "notes_on_the_results": {"notes": ["The relaxed crystal is itself among the listed phases, one built by analogy with a form of Cu₁₂Au₃Ga.", "No lower state came from starting with parallel spins."]}, "run_times": {"relaxation_and_ground_state": ["The learned potential PET-MAD, first guess at the structure, which DFT may not use (16 atoms): 14 s on 4 vCPUs (AMD EPYC).", "r²SCAN single point, 4 runs (16 atoms): from 16 s (196 k-points, light settings) to 27 s (196 k-points, spin-polarised, light settings) on 4 vCPUs (Intel Xeon), summing to 89 s.", "r²SCAN single point (16 atoms, 1,176 k-points): 21 s on 16 vCPUs (Intel Xeon).", "r²SCAN relaxation (16 atoms, 200 k-points, 6 steps): 25 s on 16 vCPUs (Intel Xeon).", "r²SCAN single point with band energies (16 atoms, 256 k-points, bands at 141 k-points): 37 s on 16 vCPUs (Intel Xeon).", "Together these used 29 vCPU-minutes."]}}